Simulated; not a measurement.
{"formula": "CuAu2F8", "space_group": "P-1", "property": "magnetic ordering temperature, exchange couplings and magnons", "method": {"name": "r²SCAN+U+rVV10 (U = 3 eV on Cu) fit to collinear orders' energies, with a classical Monte Carlo", "program": "The DFT code and UppASD 6.0.2", "known_error": "Our tests had too few crystals with such spins to give its error."}, "notes": ["The couplings are from the energies of collinear orders, with the relaxed crystal held. 14 runs were made, in cells of up to 22 atoms. The k-meshes have 32 to 48 points.", "The Curie–Weiss temperature is much rougher than an ordering temperature, and can have the wrong sign where couplings compete.", "With the same couplings, quantum spins S would have mean-field and Curie–Weiss temperatures (S + 1)/S times as large as these classical ones.", "With a U the couplings and magnons may still be too strong. Classical spins order too low, which can hide that in the temperature.", "The values leave out spin–orbit coupling.", "The remaining notes are on the crystal's structure and ground state.", "In our tests on five chlorides and bromides, the gap in r²SCAN with a U was up to 1.5 eV too narrow. We have tested no fluoride, whose gap may be several eV too narrow.", "With spin–orbit coupling a gap in r²SCAN+U+rVV10 is usually too narrow, so it needn't be nearer the real one than the gap without.", "r²SCAN+U+rVV10 can choose the wrong magnetic order, or give one to a crystal that really has none.", "Where Cu is beyond divalent, the gap and the moments can be false: r²SCAN with a U gave both to LaCuO₃, whose films are paramagnetic metals (Wang et al., arXiv:2504.07369, 2025)."], "values": {"neel_temperature_K": null}, "structure": {"cell": {"a": 5.398, "b": 5.151, "c": 5.576, "alpha": 83.22, "beta": 71.2, "gamma": 82.31}, "sites": [["Cu", "1a", 0, 0, 0], ["Au", "2i", 0.3496, 0.2543, 0.3263], ["F", "2i", 0.0589, 0.247, 0.6382], ["F", "2i", 0.11, 0.2736, 0.1213], ["F", "2i", 0.3473, 0.7729, 0.9804], ["F", "2i", 0.4138, 0.7527, 0.4817]], "relaxed_in": "r²SCAN+U+rVV10 (U = 3 eV on Cu)", "starting_structure": "a calculated one from the Alexandria database"}, "ground_state": {"method": "r²SCAN+U+rVV10", "program": "dft", "energy_above_hull_meV_per_atom": 15, "magnetic_order": "antiferromagnetic"}, "notes_on_the_results": {"notes": ["Without a U, this fit gave KCuF₃ five times its measured temperature, so with spins on Cu none of the figures below is given as a value.", "They are fitted to E = −Σ J e·e over pairs of unit vectors, so a positive J favours parallel spins. There are 7 couplings, out to 8.2 Å, which take in those of longer bonds. The fit has no separate term for 2 bonds within that reach, the shortest at 7.94 Å, so their couplings are either missing or taken in by others. They have as many terms as there are energies, so nothing tests the fit. The spins are Cu 1.0 μB, by the orders' net moments.", "The chief couplings in meV, each with the first atom's number of such neighbours and how their spins lie: Cu–Cu −0.02 (2 at 5.15 Å, opposed), +0.08 (2 at 5.40 Å, parallel), +0.01 (2 at 5.58 Å, opposed), −0.23 (2 at 6.39 Å, opposed), −0.04 (2 at 6.94 Å, opposed), −0.01 (2 at 7.13 Å, parallel), 0.00 (2 at 8.17 Å, parallel).", "All of one atom's couplings add up to: Cu +0.68 meV. In such a sum each counts as positive where it favours this order. In the model, parallel spins lie 0.54 meV per spin above this order, with the structure held.", "In the model this order is stable against every small turn, so no spiral, canting or other order lies lower.", "In a classical Monte Carlo (UppASD) it orders at 1.6 K, against 2.6 K in mean field. The Curie–Weiss temperature is −1.6 K for these classical spins.", "Magnons, by UppASD's linear spin-wave theory without anisotropy: their band is 1.7 meV wide, and long waves travel at 1.0 km/s in the fastest direction and 0.32 in the slowest.", "The remaining notes are on the crystal's structure and ground state.", "The crystal lies 15 meV per atom above another structure of this formula, one built by analogy with a form of AgAu₂F₈, in space group P2_1/c."]}, "run_times": {"this_property": ["r²SCAN+U+rVV10 single point, 14 runs (22 atoms, spin-polarised): from 10 s (32 k-points) to 16 s (48 k-points) on 16 vCPUs, summing to 3.0 min.", "UppASD, classical Heisenberg Monte Carlo temperature scan with the model's ground state and spin waves (2 spins and 14 couplings per cell, supercells of some thousands of spins): 17 s on 16 vCPUs (Intel Xeon).", "Together these used 53 vCPU-minutes."]}}